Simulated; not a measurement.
{"formula": "La2GeS", "space_group": "I4_1/amd", "property": "relaxed structure and formation energy", "method": {"name": "r²SCAN+rVV10", "program": "dft", "known_error": "On compounds with a large volume per atom in our tests, it missed measured formation enthalpies by 0.06 eV per atom and volumes by 1.7% on average. Its competing phases and elements may have used any of our builds. Put on one zero, their energies agreed within 0.13 meV per atom in nine of ten, but about one magnetic run in fifty ended in another state."}, "notes": ["A learned potential took the relaxation's first steps, and DFT finished it. No distortion of lower symmetry was looked for, except any that an order of spins or orbitals brings, so the crystal may be unstable against one.", "The hull is built from a list of measured and predicted phases of these elements, in the same method. Most of those were relaxed by a learned potential and then loosely by DFT, which in a few left the potential's cell as it was.", "The states at the Fermi level are averaged over about 0.1 eV.", "The formation energy is relative to double hcp La, diamond Ge and orthorhombic S₈.", "Our list of phases has no other structure of this formula, so none was compared."], "values": {"formation_energy_eV_per_atom": -1.758, "energy_above_hull_meV_per_atom": 0, "cohesive_energy_eV_per_atom": 5.66, "band_gap_eV": 0.0, "states_at_fermi_level_per_eV_per_atom": 0.21, "unenhanced_sommerfeld_coefficient_mJ_per_K2_per_mol_of_atoms": 0.5, "density_g_per_cm3": 5.67, "volume_Å3_per_atom": 28.02, "magnetic_order": "none", "dimensions_of_bonding": 3, "is_polar": false, "nearest_neighbours_Å": {"La–Ge": 3.03, "La–S": 3.03}, "neighbours": {"La": "3 S at 3.03 Å and 3 Ge (2 at 3.03 and 1 at 3.07 Å)", "Ge": "6 La (4 at 3.03 and 2 at 3.07 Å) [octahedron]", "S": "6 La at 3.03 Å [SLa₆ octahedron]"}, "lowest_mixture_of_other_formulas": [{"formula": "La3GeS2", "space_group": "Immm", "share_of_atoms": 0.75, "formation_energy_eV_per_atom": -2.019, "structure_is_by_analogy": true}, {"formula": "LaGe", "space_group": "Cmcm", "share_of_atoms": 0.25, "formation_energy_eV_per_atom": -0.961, "structure_is_from": "the Materials Project"}], "energy_above_that_mixture_meV_per_atom": -3}, "structure": {"origin_choice": 2, "cell": {"a": 6.062, "c": 12.199}, "sites": [["La", "8e", 0, 0.25, 0.1268], ["Ge", "4a", 0, 0.75, 0.125], ["S", "4b", 0, 0.25, 0.375]], "relaxed_in": "r²SCAN+rVV10", "before_relaxation": {"source": "a calculated one from the Alexandria database", "space_group": "I4_1/amd", "origin_choice": 2, "cell": {"a": 6.074, "c": 12.206}, "sites": [["La", "8e", 0, 0.25, 0.1278], ["Ge", "4a", 0, 0.75, 0.125], ["S", "4b", 0, 0.25, 0.375]]}}, "notes_on_the_results": {"notes": ["Through its 3 S, La shares edges with 2 La, and corners with 11 La (La–S–La 90 to 180°). That count leaves out Ge.", "The relaxed crystal is itself among the listed phases, one from Alexandria.", "No lower state came from starting with parallel spins.", "It has no gap, as the valence and conduction bands overlap, by at least 0.21 eV."]}, "run_times": {"relaxation_and_ground_state": ["The learned potential PET-MAD, first guess at the structure, which DFT may not use (8 atoms): 22 s on 4 vCPUs (Intel Xeon).", "r²SCAN+rVV10 single point, 5 runs (8 atoms): from 7 s (147 k-points, light settings) to 20 s (36 k-points, spin-polarised) on 4 vCPUs (Intel Xeon), summing to 62 s.", "r²SCAN+rVV10 relaxation (8 atoms, 200 k-points, 5 steps): 6 s on 16 vCPUs (AMD EPYC).", "r²SCAN+rVV10 single point with band energies, 3 runs (8 atoms, 200 k-points): from 14 s (bands at 112 k-points) to 20 s (bands at 23 k-points) on 4 vCPUs, summing to 48 s.", "r²SCAN+rVV10 single point with band energies (8 atoms, 200 k-points, bands at 304 k-points): 22 s on 16 vCPUs (AMD EPYC).", "Together these used 16 vCPU-minutes."]}}